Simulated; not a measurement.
{"formula": "CuScHfS4", "space_group": "Imma", "property": "point defect", "of": {"defect": "Sc vacancy"}, "method": {"name": "HSE06 supercell at one k-point, with the atoms held where r²SCAN left them after a search in PBEsol, and corrected for its size", "program": "VASP 6.6.1, with our DFT code for the band gap and the permittivities, and pydefect 0.10.1 for the correction"}, "notes": ["Charges from +1 to −3 were calculated, in a supercell of 56 atoms whose images lie 10.4 Å apart. There, at one mean-value k-point, away from Γ, VASP relaxed 25 defect structures with PBEsol, and then, with r²SCAN, the best at each charge that the defect held. A relaxation stops, often at its first step in the second functional, once it is predicted to gain under 4 meV more in the first or 8 meV in the second, and that gain is counted. One that runs out of steps may have up to 50 meV left. The size correction (after Kumagai and Oba) uses a static permittivity of 18 to 27 by axis, from our DFT code's perturbation theory with r²SCAN. That functional gives this crystal a direct gap of only 0.18 eV, so the permittivity is a rough one, from a coarse k-mesh that avoids the points of high symmetry.", "VASP then ran HSE06 on four of the defect's structures and on the perfect cell, with the atoms held. Those are the states that were stable in r²SCAN or might become so, and the hybrid hasn't tested any other charge. The valence-band top is the perfect cell's highest level, moved by r²SCAN's step from its k-point to the true top, and the gap of 0.9 eV is HSE06's by our DFT code. These values leave out spin–orbit coupling, which hardly changes the ground state's gap.", "At a charge of −1 or above, the vacancy's holes can bond the anions around it in many ways. So further starting structures brought those anions together, or moved one towards the empty site. The most promising new structures, if any, were also relaxed in r²SCAN, and count where it finds them clearly lower. A still lower one isn't ruled out.", "Only the nearest neighbours are listed, so longer bonds may be left out.", "The remaining notes are on the crystal's structure and ground state.", "r²SCAN puts Cu's and Ag's filled d levels too high, so such a compound's gap is typically 0.6 to 1.1 eV too narrow, and can close."], "caution": "Some of these results are doubtful; see the notes after them.", "structure": {"cell": {"a": 7.343, "b": 7.343, "c": 10.401}, "sites": [["Cu", "4e", 0, 0.25, 0.6202], ["Sc", "4a", 0, 0, 0], ["Hf", "4c", 0.25, 0.25, 0.25], ["S", "8h", 0, 0.0076, 0.2493], ["S", "8i", 0.2442, 0.25, 0.0066]], "relaxed_in": "r²SCAN", "starting_structure": "a calculated one from the Alexandria database"}, "values": {"host_band_gap_eV": 0.9, "further_charges_may_be_stable": true}, "ground_state": {"method": "r²SCAN", "program": "our DFT code", "energy_above_hull_meV_per_atom": 0, "magnetic_order": "none"}, "notes_on_the_results": {"notes": ["As the Fermi level rises through the gap, the defect's charge goes from +1 to −3. (+1/−3) lies 0.36 eV above the valence-band top and 0.54 eV below the conduction-band bottom. It takes more than one electron at once (negative U), and there the charge 0 lies 0.40 eV higher by a hydrogen-like estimate, −1 lies 0.05 eV higher and −2 lies 0.24 eV higher by a hydrogen-like estimate.", "Counting from the valence-band top, the study from r²SCAN's energies, in the same gap, has (+1/−3) at 0.26 eV.", "At a charge of −3, its 6 nearest S (at first 2.57 to 2.59 Å away) move about 0.05 Å outwards. At a charge of +1, one S atom nearby moves 2.0 Å towards the site, and then has 2 S at 2.12 Å.", "The study in r²SCAN has these doubts, which the hybrid hasn't tested. With the Fermi level at the valence-band top, Cu on Sc's site and a distant vacancy of Cu together cost 0.7 eV less, so there this vacancy may turn into such a pair."], "on_the_method": {"known_error": "This sort of defect wasn't checked systematically, but donors' levels deeper than 0.1 eV were 0.3 eV from measured ones on average, and anion vacancies' 0.5 eV."}}, "run_times": {"this_property": ["Our DFT code, r²SCAN single point (14 atoms, 3×3×3 k-mesh): 8 s on 4 vCPUs (Intel Xeon).", "Our DFT code, HSE06 single point, 2 runs (14 atoms, 4×4×4 k-mesh): 56 to 70 s each on 16 vCPUs (Intel Xeon).", "Our DFT code, HSE06 single point with band energies (14 atoms, 4×4×4 k-mesh, bands at 4 k-points): 2.4 min on 16 vCPUs (Intel Xeon).", "Our DFT code, r²SCAN single point with band energies (14 atoms, 4×4×4 k-mesh, bands at 4 k-points): 14 s on 4 vCPUs (Intel Xeon).", "Our DFT code, r²SCAN DFPT permittivity and Born charges with their ground state (14 atoms, 3×3×3 k-mesh): 2.5 min on 16 vCPUs (Intel Xeon).", "Our DFT code, r²SCAN DFPT Γ-point phonons with their ground state (14 atoms, 3×3×3 k-mesh): 11 min on 16 vCPUs (Intel Xeon).", "pydefect, finite-size charge corrections, 30 runs: 1 to 2 s each on 4 vCPUs (AMD EPYC), summing to 43 s.", "Its runs, timed or not, include those on the perfect crystal, and the semilocal search for the defect's structures."]}}